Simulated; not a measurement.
{"material": "amorphous Ge₁₆Se₇₅S₉", "family": "selector and phase-change alloys", "design": {"base": "Se", "second": "Ge", "second_percent": 16, "third": "S", "third_percent": 9, "fourth": null, "fourth_percent": 0}, "nominal_atomic_percent": {"Ge": 16.0, "S": 9.0, "Se": 75.0}, "method": "One cell of this glass, which learned potentials quenched from the melt and DFT then relaxed. One cell's values scatter about the glass's. The melts were cooled under a load, which was chosen to bring six trial glasses near their measured densities. So fast a quench leaves more disorder than a real glass has, and the composition may really crystallise or unmix. VASP then calculated the cells in r²SCAN+rVV10 at one k-point, without spin. A cell counts as relaxed if no force is over 0.15 eV/Å. A learned potential proposes how the ions follow a strain or a field, and directions in which it slides are pinned. That can leave one cell's modulus a fifth too high. The moduli are Voigt's averages, an upper bound. Neighbours are counted within 0.4 Å of the sum of their covalent radii but not across four-membered rings, and their means are over the atoms. The mean bond length averages each kind of bond's median. The formation energy is from the elements' crystals and molecules, whose runs had their own cutoff and k-meshes, with no correction. The electrons' responses are plain r²SCAN's. The spectrum is of independent electrons on a finer mesh, with the empty bands raised by HSE06's shift. Tauc's line is fitted where α is 100,000 to 400,000 per cm. The index is at 1550 nm, from that spectrum alone. The index leaves out the defects' absorption, below the Tauc gap or under 0.25 eV in r²SCAN. A nearly gapless cell's index can be a fifth from the others'.", "check_against_measurements": {"summary": "Against measurements on chalcogenide films and glasses, this method's mean error, and its root-mean-square error in a change, were: density 3% low and 4% (32 cases, and 1 with no value); Young's modulus 14% low and 20% (32 cases); index 7% high and 11% (18 cases); dielectric constant κ 4% high and 24% (8 cases, and 2 with no value); Tauc gap 22% low and 29% (27 cases). Over amorphous materials of all sorts, they were 1% high and 2% for 50 bond lengths, and 1% high and 13% for 53 coordination numbers. Between like materials the Tauc gap did no better than predicting no change. There were too few cases to judge dielectric constant κ. No formation energy or thermal conductivity was compared.", "properties": {"density": {"bar": "met", "least_change_taken_as_resolved": "10%"}, "Young's modulus": {"bar": "missed, with an error in a change of 20%, against a bar of 13% and 44% for predicting no change", "least_change_taken_as_resolved": "22%"}, "refractive index": {"bar": "missed, with an error in a change of 11%, against a bar of 3.5% and 22% for predicting no change", "least_change_taken_as_resolved": "13%"}, "mean bond length": {"bar": "missed, with an error in a change of 2.7% among films, against a bar of 2% and 22% for predicting no change", "least_change_taken_as_resolved": "4%"}, "mean coordination number": {"bar": "missed, with an error in a change of 13% (15% among films), against a bar of 10% and 69% for predicting no change", "least_change_taken_as_resolved": "17%"}}, "failed": {"Tauc gap, between like materials": "an error in a change of 29%, against a bar of 9% and 24% for predicting no change"}}, "atoms_in_the_cell": {"Ge": 16, "S": 9, "Se": 75}, "density_g_per_cm3": 3.9, "youngs_modulus_gpa": 10.031, "mean_coordination": 2.32, "mean_bond_length_angstrom": 2.348, "formation_energy_ev_per_atom": -0.057, "static_dielectric_constant": 7.029, "refractive_index": 2.392, "tauc_gap_ev": 1.743, "bulk_modulus_gpa": 9.712, "shear_modulus_gpa": 3.777, "electronic_dielectric_constant": 5.727, "hse06_gap_between_levels_at_gamma_ev": 2.104, "failures": [], "structure_from_the_learned_potential": {"cubic_cell_side_angstrom": 14.607, "positions_angstrom": {"Ge": [[12.987, 2.464, 0.857], [14.021, 10.437, 3.955], [13.043, 3.71, 3.627], [9.879, 14.584, 8.753], [8.819, 13.356, 0.41], [2.654, 4.096, 12.058], [5.635, 8.275, 6.807], [5.134, 10.34, 8.871], [5.671, 12.174, 0.442], [7.054, 6.888, 4.018], [1.17, 7.953, 3.57], [8.382, 6.398, 0.905], [14.239, 11.02, 10.677], [2.312, 12.509, 9.173], [9.8, 12.874, 11.732], [7.181, 13.776, 3.525]], "S": [[11.283, 13.582, 10.214], [11.796, 2.079, 2.713], [3.74, 8.935, 7.784], [2.808, 7.695, 2.089], [10.742, 14.432, 6.698], [12.867, 11.513, 0.904], [10.738, 6.526, 10.098], [6.076, 5.182, 2.931], [1.679, 1.428, 0.29]], "Se": [[3.076, 14.204, 2.931], [12.63, 6.514, 14.285], [3.039, 6.04, 13.396], [9.31, 14.209, 2.536], [5.935, 1.197, 3.645], [12.805, 0.372, 7.27], [6.834, 10.286, 14.213], [8.091, 6.121, 6.008], [10.153, 2.053, 9.882], [4.568, 12.586, 8.467], [13.641, 8.465, 2.691], [6.163, 6.025, 7.351], [12.39, 5.899, 6.492], [13.847, 12.456, 2.647], [13.552, 12.094, 8.662], [1.636, 10.002, 4.699], [10.481, 14.174, 13.598], [14.273, 0.548, 0.197], [5.74, 12.027, 2.813], [0.319, 3.667, 12.293], [3.395, 9.829, 13.944], [1.772, 0.052, 9.97], [7.76, 12.896, 5.662], [5.304, 9.673, 11.124], [9.249, 5.206, 11.003], [3.143, 0.506, 6.336], [2.19, 1.739, 2.394], [10.934, 11.743, 4.102], [9.389, 8.134, 9.227], [5.645, 1.302, 9.645], [7.501, 1.778, 6.823], [14.452, 2.946, 5.362], [8.616, 3.776, 9.236], [8.838, 7.801, 2.769], [2.005, 10.795, 10.758], [14.482, 11.3, 14.041], [4.162, 2.396, 12.759], [4.653, 7.428, 10.485], [14.379, 3.412, 9.985], [1.004, 5.179, 9.078], [12.84, 2.726, 7.048], [8.845, 10.984, 4.769], [0.534, 7.662, 11.778], [5.944, 2.938, 11.302], [0.898, 11.801, 7.397], [7.928, 13.24, 8.818], [5.191, 6.353, 12.461], [5.442, 8.552, 4.49], [6.71, 14.143, 14.267], [9.547, 4.489, 1.692], [1.574, 1.204, 7.866], [3.515, 12.164, 14.039], [6.001, 6.122, 0.928], [13.735, 12.687, 12.289], [5.326, 2.461, 7.669], [10.134, 10.553, 11.998], [7.564, 13.469, 11.14], [11.658, 5.561, 4.308], [7.145, 9.869, 7.719], [2.896, 9.887, 1.69], [12.445, 10.757, 5.693], [13.342, 8.811, 10.847], [11.622, 3.162, 13.614], [0.019, 7.642, 14.093], [1.255, 6.204, 5.159], [14.4, 4.186, 1.728], [10.522, 10.095, 9.671], [8.866, 10.964, 0.594], [7.554, 2.582, 4.666], [9.2, 7.459, 13.541], [9.507, 2.927, 14.568], [1.94, 13.585, 4.852], [11.098, 8.343, 14.568], [3.167, 4.472, 9.725], [14.257, 7.333, 6.454]]}}, "structure_relaxed_by_dft": {"cubic_cell_side_angstrom": 14.642, "positions_angstrom": {"Ge": [[13.134, 2.454, 0.829], [14.046, 10.776, 3.987], [13.081, 3.673, 3.643], [9.806, 0.009, 8.789], [8.577, 13.415, 0.356], [2.864, 4.246, 12.076], [5.648, 8.105, 6.706], [5.242, 10.261, 8.715], [5.468, 12.108, 0.45], [7.117, 6.723, 3.974], [0.879, 8.082, 3.558], [8.448, 6.426, 0.85], [14.463, 10.987, 10.765], [2.438, 12.405, 9.177], [9.694, 12.915, 11.731], [7.029, 13.836, 3.547]], "S": [[11.201, 13.626, 10.231], [11.883, 2.034, 2.648], [3.806, 8.777, 7.783], [2.464, 7.524, 2.074], [10.603, 14.516, 6.696], [12.699, 12.0, 1.084], [10.87, 6.602, 10.199], [6.262, 4.959, 2.861], [1.826, 1.558, 0.382]], "Se": [[3.179, 14.285, 3.01], [12.618, 6.568, 0.039], [3.254, 6.223, 13.38], [9.06, 14.418, 2.429], [5.732, 1.165, 3.86], [12.722, 0.277, 7.149], [6.713, 10.279, 14.222], [8.204, 6.067, 5.985], [10.134, 2.044, 9.969], [4.624, 12.481, 8.265], [13.425, 8.854, 2.723], [6.249, 5.878, 7.281], [12.237, 5.802, 6.525], [14.133, 12.745, 2.609], [13.727, 12.301, 8.908], [1.549, 10.034, 4.746], [10.264, 14.26, 13.602], [14.492, 0.616, 0.097], [5.689, 12.006, 2.828], [0.532, 3.865, 12.417], [3.161, 9.761, 13.887], [2.098, 14.585, 10.067], [7.717, 12.902, 5.641], [5.592, 9.814, 11.01], [9.365, 5.257, 11.03], [3.222, 0.556, 6.452], [2.196, 1.777, 2.512], [11.01, 12.163, 4.139], [9.467, 8.182, 9.309], [5.902, 1.349, 9.757], [7.58, 1.876, 6.871], [14.436, 2.905, 5.428], [8.758, 3.873, 9.219], [8.872, 7.77, 2.779], [2.176, 10.594, 10.693], [13.806, 10.9, 14.224], [4.397, 2.589, 12.823], [5.103, 7.494, 10.533], [14.575, 3.369, 10.171], [1.102, 5.083, 9.112], [12.826, 2.638, 7.11], [8.968, 11.169, 4.635], [0.236, 7.419, 11.695], [6.146, 3.095, 11.313], [0.891, 11.886, 7.459], [7.868, 13.286, 8.769], [5.479, 6.443, 12.552], [5.369, 8.274, 4.38], [6.442, 14.088, 14.213], [9.739, 4.561, 1.57], [1.607, 1.08, 8.027], [3.244, 12.07, 14.213], [6.088, 6.021, 0.922], [14.054, 12.554, 12.495], [5.394, 2.437, 7.756], [10.193, 10.632, 12.03], [7.436, 13.399, 11.093], [11.651, 5.509, 4.295], [7.203, 9.724, 7.495], [2.932, 9.65, 1.64], [12.534, 11.27, 5.765], [13.291, 8.905, 10.86], [11.823, 3.095, 13.561], [14.638, 7.546, 14.04], [0.943, 6.27, 5.101], [14.479, 4.203, 1.775], [10.516, 10.197, 9.677], [8.676, 11.032, 0.643], [7.499, 2.583, 4.68], [9.208, 7.545, 13.547], [9.687, 2.963, 14.502], [2.037, 13.629, 4.92], [11.093, 8.39, 0.025], [3.294, 4.434, 9.714], [14.06, 7.319, 6.53]]}}, "run_times": ["melt and quench on a learned NEP in LAMMPS, and an anneal on PET-MAD-S 1.6, 6 runs (100 atoms): 747 to 1,482 s each on 4 vCPUs (AMD EPYC, Intel Xeon).", "r²SCAN+rVV10 relaxation in VASP, 6 runs (100 atoms): 535 to 2,211 s each on 16 vCPUs (AMD EPYC, Intel Xeon).", "r²SCAN response to a field in VASP, 4 runs (100 atoms): 1,246 to 3,327 s each on 16 vCPUs (AMD EPYC, Intel Xeon).", "r²SCAN+rVV10 force constants in VASP, 4 runs (100 atoms): 608 to 1,622 s each on 16 vCPUs (AMD EPYC, Intel Xeon).", "r²SCAN+rVV10 elastic constants in VASP, 5 runs (100 atoms): 969 to 1,358 s each on 16 vCPUs (AMD EPYC, Intel Xeon).", "HSE06 levels in VASP, 4 runs (100 atoms): 164 to 182 s each on 16 vCPUs (AMD EPYC, Intel Xeon).", "r²SCAN optical spectrum in VASP, 4 runs (100 atoms): 470 to 1,127 s each on 16 vCPUs (AMD EPYC, Intel Xeon).", "r²SCAN+rVV10 elastic constants in VASP, with no result: 968 s on 16 vCPUs (AMD EPYC)."]}